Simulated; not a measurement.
{"formula": "Zn2Mo3O8", "space_group": "P6_3mc", "property": "band gap", "method": {"name": "HSE06, without phonons or spin–orbit coupling, but for the values that name the coupling", "program": "dft", "known_error": "In our tests on 25 oxides of early transition metals to which it gave 2 to 4 eV, HSE06 missed the measured gap, mostly an edge of absorption, by 0.4 eV on average, and was usually too wide."}, "notes": ["Coordinates of k are in the reciprocal axes of the conventional cell.", "The remaining notes are on the crystal's structure and ground state.", "A U works against bonds between atoms of Mo or W, and favours moments in their place: in our tests with r²SCAN, it removed the pairs of MoO₂'s measured structure, and took the real La₂Mo₂O₇ from 9 to 67 meV per atom above the hull. This crystal has such bonds, so its energy above the hull is probably too high."], "values": {"band_gap_eV": 2.92, "gap_type": "direct", "valence_top_at": "M", "conduction_bottom_at": "M", "least_direct_gap_eV": 2.92, "band_gap_with_spin_orbit_eV": 2.91}, "measured": ["Measured: band gap 1.9 eV.", "Measured: band gap 1.75 eV (polar hexagonal A2Mo3O8 (kamiokite type), single crystal, optical transmittance).", "Measured: band gap 1.55 eV (single crystal, photoelectrochemical photocurrent spectrum).", "Measured: smallest direct gap 1.9 eV (single crystal, photoelectrochemical photocurrent spectrum)."], "structure": {"cell": {"a": 5.773, "c": 9.91}, "sites": [["Zn", "2b", "1/3", "2/3", 0], ["Zn", "2b", "1/3", "2/3", 0.4318], ["Mo", "6c", 0.1454, 0.8546, 0.6982], ["O", "2a", 0, 0, 0.0554], ["O", "2b", "1/3", "2/3", 0.8039], ["O", "6c", 0.1669, 0.8331, 0.3146], ["O", "6c", 0.4882, 0.5118, 0.5831]], "relaxed_in": "r²SCAN+U (U = 2.7 eV on Mo)", "starting_structure": "a measured one from the Crystallography Open Database"}, "ground_state": {"method": "r²SCAN+U", "program": "dft", "energy_above_hull_meV_per_atom": 94, "band_gap_eV": 2.41, "magnetic_order": "none"}, "notes_on_the_results": {"notes": ["The valence bands are as high at a point near k = (0.45, 0.09, 0), to within 0.01 eV.", "The gap with spin–orbit coupling is HSE06's, less the 0.01 eV that the coupling takes from the gap in r²SCAN on this structure."]}, "run_times": {"this_property": ["HSE06 single point with band energies (26 atoms, 48 k-points, bands at 1 k-point): 43 s on 16 vCPUs (AMD EPYC).", "r²SCAN single point, 2 runs (26 atoms): 16 s (48 k-points) and 40 s (196 k-points) on 4 vCPUs (Intel Xeon).", "r²SCAN single point with band energies (26 atoms, 48 k-points, bands at 50 k-points): 35 s on 16 vCPUs (Intel Xeon).", "r²SCAN single point with band energies (26 atoms, 48 k-points, bands at 24 k-points): 83 s on 4 vCPUs (Intel Xeon).", "r²SCAN+SOC single point with band energies (26 atoms, 48 k-points, with a search for the band edges): 9.0 min on 16 vCPUs (Intel Xeon).", "Together these used 2.9 vCPU-hours.", "Of these, the runs added for a hybrid functional used 11 vCPU-minutes.", "Of these, the runs added for a study of the band edges with spin–orbit coupling used 2.7 vCPU-hours."]}}